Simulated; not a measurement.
{"material": "R-3c Ni₃C(01-12) on I4/mcm Hf₂Ge(211)", "family": "joints between two conductors", "design": {"substrate": "Hf2Ge", "film": "Ni3C", "fit": 1}, "method": "One abrupt interface between two stoichiometric slabs in vacuum, at 0 K, with the film strained to the substrate. Indices are on the axes of each space group's standard setting. Each crystal was relaxed beforehand in r²SCAN+rVV10 in VASP. The learned potential PET-MAD ranked its faces and endings, and with D3 chose the arrangement, and but for magnetic metals and some other magnets set the film's thinning and inner displacements and each slab's far face, which DFT holds as they are. r²SCAN+rVV10 in our DFT code (PAW, 480 eV, dipole correction) relaxed up to 6 Å on each side of the interface, and the same atoms of each slab alone, for up to three pairs of endings. The values are those of the pair with the highest work of separation less the cost of its two cuts, which is the potential's less what the bare slabs gain in DFT.", "check_against_measurements": {"summary": "The works were compared with published values for 30 pairs. The 6 pairs of solid elements, whose values rest on estimated surface energies, were 0.27 J/m² off (root mean square), but the 24 of a metal on a carbide, nitride or boride, mostly measured as liquid drops and then raised by 28% (the median by which the solid metals' calculated surface energies exceed their liquids' measured surface tensions), were 1.3 J/m² too high on average, and their differences hardly beat predicting none (1.15 against 1.26 J/m²). The work functions of 41 faces, nearly all of elements, were 0.31 eV off, and 0.11 eV too low on average. Works between other compounds, and the distance, are unchecked. About a fifth of the library was added after this comparison: most of its magnets, ordered alloys and semimetals, every crystal of over 24 atoms, and those with Pr, Nd or a noble gas.", "properties": {"work of separation": {"bar": "missed, with an error in a change of 1.18 J/m², against a bar of 0.45 and 1.44 for predicting no change", "least_change_taken_as_resolved": "1.45 J/m²"}, "contact potential": {"bar": "missed, with an error in a change of 0.41 eV, against a bar of 0.30 and 0.82 for predicting no change", "least_change_taken_as_resolved": "0.45 eV"}}}, "warnings": ["Nothing tests how far the two crystals would react in time, or whether this interface could be grown. Other faces, endings or oxygen contents can give very different values."], "caution": "Some of these results are doubtful; see the notes after them.", "substrate": {"formula": "Hf2Ge", "space_group": "I4/mcm", "lattice_lengths_A": [6.576, 6.576, 5.258], "face": "(211)", "cells_in_the_ending": 1, "outer_planes_before_relaxing": "HfGe, Hf₂ at 0.6 Å, HfGe at 1.2 Å, HfGe at 2.7 Å", "on_the_relaxed_bare_face": "each element's outermost atom lies at a depth of 0.0 Å for Ge and 0.5 Å for Hf", "bare_work_function_eV": 4.28}, "film": {"formula": "Ni3C", "space_group": "R-3c", "lattice_lengths_A": [4.548, 4.548, 12.779], "face": "(01-12)", "cells_in_the_ending": 1, "outer_planes_before_relaxing": "Ni₂, Ni₂ at 1.1 Å, C₂ at 1.7 Å, Ni₂ at 2.3 Å", "on_the_relaxed_bare_face": "each element's outermost atom lies at a depth of 0.0 Å for Ni and 1.5 Å for C", "note": "The lattice lengths are the unstrained crystal's, and the bare levels the strained film's.", "bare_work_function_eV": 4.63}, "fit": "4 cells of Ni₃C(01-12) on 2 of Hf₂Ge(211), with [2-1-10] along [11-3], in 88.6 Å² and 188 atoms; the film is strained by +0.7% and −3.3% in the plane and +1.3% along its normal", "values": {"work_of_separation_J_per_m2": 4.19, "shortest_distance_across_A": 2.29, "contact_potential_eV": 0.35}, "standard_errors": {}, "definitions": {"work_of_separation_J_per_m2": "The energy to part the interface into two relaxed slabs, with the film still strained.", "shortest_distance_across_A": "The shortest distance between an atom of the substrate and one of the film.", "contact_potential_eV": "The film's work function less the substrate's, on the bare faces that join."}, "search": ["the learned potential PET-MAD, with D3's dispersion, relaxed 32 placings of 2 pairs of endings, and has a work of separation of 4.44 J/m² for this one", "Hf₂Ge ends, before relaxing and in one cell of its face, in HfGe, Hf₂ at 0.6 Å, HfGe at 1.2 Å, HfGe at 2.7 Å", "Ni₃C ends, before relaxing and in one cell of its face, in Ni₂, Ni₂ at 1.1 Å, C₂ at 1.7 Å, Ni₂ at 2.3 Å"], "other_endings": ["in the same DFT with Ni₃C ending in Ni₂, C₂ at 0.6 Å, Ni₂ at 1.2 Å, Ni₂ at 2.3 Å, which ranks 0.62 J/m² behind: contact potential +0.60 eV and work of separation 3.56 J/m², with a bare work function of 4.88 eV for Ni₃C and Ni–Ge nearest across (its joined cell's furthest atom, of C, moved 1.08 Å)"], "bonding": "shortest distance across 2.29 Å (Ni–Ge, the film's atom first); contacts within 1.17 times their covalent radii and 0.7 Å of both atoms' shortest: Ni–Ge 12.4 per nm² at 2.29–2.84 Å, Ni–Hf 32.7 per nm² at 2.45–3.18 Å, C–Hf 1.1 per nm² at 2.56 Å", "structure": {"cell_A": [[3.882, 8.292, 0.0], [-10.683, 0.0, 0.0], [0.0, 0.0, 38.4]], "symbols": "Ge Hf Hf Hf Hf Ge Ge Hf Hf Hf Hf Ge Ge Hf Hf Hf Hf Ge Ge Hf Hf Hf Hf Ge Ge Hf Hf Hf Hf Ge Ge Hf Hf Hf Hf Ge Ge Hf Hf Hf Hf Ge Ge Hf Hf Hf Hf Ge Ge Hf Hf Hf Hf Ge Ge Hf Hf Hf Hf Ge Ni Ni C C Ni Ni Ni Ni Ni Ni C C Ni Ni Ni Ni Ni Ni C C Ni Ni Ni Ni Ni Ni C C Ni Ni Ni Ni Ni Ni C C Ni Ni Ni Ni Ni Ni C C Ni Ni Ni Ni Ni Ni C C Ni Ni Ni Ni Ni Ni C C Ni Ni Ni Ni Ni Ni C C Ni Ni Ni Ni Ni Ni C C Ni Ni Ni Ni Ni Ni C C Ni Ni Ni Ni Ni Ni C C Ni Ni Ni Ni Ni Ni C C Ni Ni Ni Ni Ni Ni C C Ni Ni Ni Ni Ni Ni C C Ni Ni Ni Ni Ni Ni C C Ni Ni Ni Ni", "substrate_atoms": 60, "positions_from_the_learned_potential_A": [[-0.7, 1.46, 6.69], [-3.49, 5.15, 7.18], [-6.27, 7.27, 7.45], [-3.46, 1.94, 7.55], [-0.92, 3.98, 7.88], [-3.55, 7.86, 7.91], [-4.87, 5.92, 9.4], [-0.69, 1.39, 9.61], [-3.48, 3.54, 9.94], [-2.21, 6.42, 10.07], [-3.51, 0.25, 10.37], [-0.81, 4.03, 10.67], [-2.11, 2.13, 11.94], [-4.74, 5.92, 12.18], [-2.19, 8.03, 12.49], [-4.78, 2.62, 12.67], [-2.23, 4.74, 12.98], [-3.4, 0.23, 13.22], [-6.14, 6.64, 14.5], [-1.96, 2.11, 14.73], [-4.79, 4.24, 15.07], [-3.48, 7.12, 15.21], [-4.83, 0.95, 15.47], [-2.14, 4.7, 15.81], [-3.39, 2.79, 17.01], [-6.1, 6.65, 17.32], [-1.97, 0.46, 17.55], [-0.75, 3.35, 17.89], [-3.46, 5.26, 18.42], [-4.78, 0.69, 18.23], [-6.04, 1.46, 6.69], [1.85, 5.15, 7.18], [-0.92, 7.27, 7.45], [-8.81, 1.94, 7.55], [-6.26, 3.98, 7.88], [1.79, 7.86, 7.91], [0.47, 5.92, 9.4], [-6.03, 1.39, 9.61], [-8.82, 3.54, 9.94], [-7.55, 6.42, 10.07], [-8.85, 0.25, 10.37], [-6.15, 4.03, 10.67], [-7.45, 2.13, 11.94], [0.6, 5.92, 12.18], [3.15, 8.03, 12.49], [0.56, 2.62, 12.67], [-7.57, 4.74, 12.98], [-8.74, 0.23, 13.22], [-0.82, 6.62, 14.45], [-7.33, 2.13, 14.77], [0.55, 4.24, 15.09], [1.87, 7.1, 15.17], [-10.13, 0.96, 15.59], [-7.46, 4.74, 15.8], [-8.73, 2.86, 17.11], [-0.71, 6.56, 17.17], [-7.43, 0.41, 17.8], [-6.0, 3.41, 17.83], [1.83, 5.5, 18.22], [-10.1, 0.9, 18.45], [-5.31, 5.14, 31.7], [-7.85, 5.41, 31.71], [1.05, 5.42, 31.38], [-8.39, 2.37, 31.38], [1.2, 3.7, 30.78], [-6.98, 3.36, 30.78], [-6.58, 5.71, 29.62], [1.58, 6.04, 29.61], [-8.09, 3.91, 28.55], [0.06, 4.2, 28.55], [-7.99, 2.15, 27.94], [1.47, 5.25, 27.94], [-5.95, 4.53, 27.34], [2.89, 6.3, 27.34], [1.35, 4.46, 26.26], [-7.47, 2.76, 26.26], [1.76, 6.83, 25.16], [-7.07, 5.07, 25.16], [1.87, 5.06, 24.56], [-7.61, 1.98, 24.57], [-8.75, 3.3, 23.92], [0.14, 5.07, 23.96], [-5.73, 5.28, 22.78], [2.51, 5.58, 22.94], [-7.29, 3.63, 21.7], [0.96, 3.76, 21.52], [-7.27, 1.84, 21.18], [-8.34, 4.61, 20.49], [1.39, 6.09, 20.94], [-6.76, 5.38, 19.86], [-8.07, 3.15, 19.39], [-6.07, 1.82, 19.76], [1.0, 7.21, 31.7], [-1.54, 7.48, 31.71], [-3.32, 7.49, 31.38], [-2.08, 4.44, 31.38], [-3.17, 5.77, 30.78], [-0.66, 5.43, 30.78], [-0.27, 7.79, 29.62], [-2.79, 8.11, 29.61], [-1.78, 5.98, 28.55], [-4.31, 6.28, 28.55], [-1.68, 4.22, 27.94], [-2.9, 7.32, 27.94], [0.36, 6.61, 27.34], [-5.36, 0.08, 27.34], [-3.02, 6.53, 26.26], [-1.15, 4.83, 26.26], [-6.49, 0.61, 25.16], [-0.76, 7.14, 25.16], [-2.53, 7.13, 24.6], [-1.28, 4.02, 24.53], [-2.4, 5.38, 23.96], [-4.26, 7.15, 23.95], [0.47, 7.35, 22.92], [-2.01, 7.78, 22.97], [-1.0, 5.61, 21.85], [-3.54, 5.92, 21.64], [-0.76, 3.88, 20.99], [-2.05, 7.0, 21.25], [-7.21, 0.0, 20.94], [-4.66, 0.06, 21.0], [-2.06, 7.08, 19.37], [-0.52, 5.2, 19.54], [-7.25, 0.99, 31.7], [-9.79, 1.26, 31.71], [-0.89, 1.28, 31.38], [-6.45, 6.52, 31.38], [3.14, 7.84, 30.78], [-5.04, 7.5, 30.78], [-8.52, 1.57, 29.62], [-0.36, 1.89, 29.61], [-6.15, 8.06, 28.55], [-1.88, 0.06, 28.55], [-6.05, 6.3, 27.94], [-0.47, 1.11, 27.94], [-7.89, 0.39, 27.34], [0.95, 2.15, 27.34], [-0.59, 0.31, 26.26], [-5.53, 6.9, 26.26], [-0.18, 2.69, 25.16], [-9.01, 0.92, 25.16], [-0.06, 0.93, 24.56], [-5.65, 6.07, 24.52], [-6.78, 7.44, 24.06], [-1.82, 0.98, 24.03], [-7.82, 1.25, 22.89], [0.37, 1.47, 22.81], [-5.56, 7.54, 21.84], [2.67, 7.91, 22.06], [-5.3, 5.87, 21.0], [0.07, 0.54, 21.19], [-0.81, 2.03, 20.38], [-9.08, 1.4, 20.58], [3.16, 7.7, 19.71], [-4.95, 7.11, 19.56], [-0.94, 3.07, 31.7], [-3.48, 3.34, 31.71], [-5.26, 3.35, 31.38], [-4.02, 0.3, 31.38], [-5.11, 1.63, 30.78], [-2.61, 1.28, 30.78], [-2.21, 3.64, 29.62], [-4.73, 3.96, 29.61], [-3.72, 1.84, 28.55], [-6.25, 2.13, 28.55], [-3.62, 0.08, 27.94], [-4.84, 3.18, 27.94], [-1.58, 2.46, 27.34], [-3.42, 4.23, 27.34], [-4.96, 2.39, 26.26], [-3.1, 0.68, 26.26], [-4.55, 4.76, 25.16], [-2.7, 3.0, 25.16], [-4.43, 3.01, 24.55], [0.66, 8.18, 24.58], [-4.34, 1.24, 24.01], [-6.21, 3.08, 24.04], [-1.28, 3.27, 22.8], [-3.81, 3.61, 22.87], [-2.82, 1.45, 21.79], [-5.49, 2.0, 22.03], [1.03, 7.95, 21.17], [-3.95, 2.74, 21.18], [-4.95, 4.08, 20.46], [-2.51, 3.94, 20.64], [-3.52, 2.29, 19.35], [0.64, 7.59, 19.33]], "relaxed_positions_A": [[-0.7, 1.46, 6.69], [-3.49, 5.15, 7.18], [-6.27, 7.27, 7.45], [-3.46, 1.94, 7.55], [-0.92, 3.98, 7.88], [-3.55, 7.86, 7.91], [-4.87, 5.92, 9.4], [-0.69, 1.39, 9.61], [-3.48, 3.54, 9.94], [-2.21, 6.42, 10.07], [-3.51, 0.25, 10.37], [-0.81, 4.03, 10.67], [-2.11, 2.13, 11.94], [-4.74, 5.92, 12.18], [-2.19, 8.03, 12.49], [-4.78, 2.62, 12.67], [-2.23, 4.74, 12.98], [-3.4, 0.23, 13.22], [-6.15, 6.63, 14.51], [-1.97, 2.11, 14.72], [-4.79, 4.24, 15.08], [-3.48, 7.13, 15.23], [-4.83, 0.94, 15.49], [-2.13, 4.7, 15.82], [-3.4, 2.77, 17.0], [-6.07, 6.65, 17.31], [-1.99, 0.46, 17.54], [-0.78, 3.36, 17.96], [-3.44, 5.3, 18.32], [-4.79, 0.7, 18.26], [-6.04, 1.46, 6.69], [1.85, 5.15, 7.18], [-0.92, 7.27, 7.45], [-8.81, 1.94, 7.55], [-6.26, 3.98, 7.88], [1.79, 7.86, 7.91], [0.47, 5.92, 9.4], [-6.03, 1.39, 9.61], [-8.82, 3.54, 9.94], [-7.55, 6.42, 10.07], [-8.85, 0.25, 10.37], [-6.15, 4.03, 10.67], [-7.45, 2.13, 11.94], [0.6, 5.92, 12.18], [3.15, 8.03, 12.49], [0.56, 2.62, 12.67], [-7.57, 4.74, 12.98], [-8.74, 0.23, 13.22], [-0.82, 6.62, 14.46], [-7.34, 2.13, 14.78], [0.56, 4.24, 15.09], [1.87, 7.09, 15.17], [-10.14, 0.96, 15.58], [-7.47, 4.73, 15.81], [-8.77, 2.86, 17.14], [-0.67, 6.58, 17.18], [-7.45, 0.43, 17.81], [-6.02, 3.43, 17.85], [1.85, 5.53, 18.19], [-10.12, 0.9, 18.41], [-5.3, 5.15, 31.74], [-7.84, 5.42, 31.75], [1.06, 5.43, 31.42], [-8.38, 2.38, 31.42], [1.21, 3.71, 30.82], [-6.96, 3.37, 30.82], [-6.57, 5.73, 29.65], [1.59, 6.05, 29.65], [-8.08, 3.92, 28.58], [0.07, 4.21, 28.58], [-7.98, 2.16, 27.98], [1.48, 5.26, 27.98], [-5.94, 4.54, 27.38], [2.9, 6.31, 27.38], [1.36, 4.47, 26.29], [-7.46, 2.77, 26.29], [1.77, 6.84, 25.2], [-7.06, 5.08, 25.2], [1.88, 5.07, 24.6], [-7.59, 1.99, 24.59], [-8.73, 3.31, 23.96], [0.15, 5.07, 23.99], [-5.74, 5.29, 22.82], [2.5, 5.59, 22.98], [-7.28, 3.64, 21.73], [0.95, 3.81, 21.58], [-7.29, 1.87, 21.18], [-8.34, 4.64, 20.53], [1.37, 6.12, 20.96], [-6.77, 5.38, 19.85], [-8.08, 3.18, 19.44], [-6.04, 1.85, 19.79], [1.01, 7.22, 31.74], [-1.53, 7.5, 31.75], [-3.31, 7.51, 31.42], [-2.07, 4.45, 31.42], [-3.16, 5.78, 30.82], [-0.65, 5.44, 30.82], [-0.26, 7.8, 29.65], [-2.78, 8.12, 29.65], [-1.76, 5.99, 28.58], [-4.3, 6.29, 28.58], [-1.67, 4.23, 27.98], [-2.89, 7.34, 27.98], [0.37, 6.62, 27.38], [-5.35, 0.09, 27.38], [-3.01, 6.54, 26.29], [-1.14, 4.84, 26.29], [-6.48, 0.62, 25.2], [-0.75, 7.15, 25.2], [-2.51, 7.14, 24.63], [-1.28, 4.03, 24.55], [-2.39, 5.39, 23.98], [-4.24, 7.16, 23.99], [0.48, 7.36, 22.96], [-2.01, 7.79, 22.99], [-0.98, 5.62, 21.87], [-3.53, 5.91, 21.69], [-0.75, 3.88, 20.98], [-2.07, 6.99, 21.28], [-7.2, 0.01, 20.95], [-4.65, 0.02, 21.02], [-2.08, 7.08, 19.38], [-0.5, 5.24, 19.57], [-7.24, 1.01, 31.74], [-9.78, 1.28, 31.75], [-0.88, 1.29, 31.42], [-6.44, 6.53, 31.42], [3.15, 7.86, 30.82], [-5.02, 7.51, 30.82], [-8.51, 1.58, 29.65], [-0.35, 1.9, 29.65], [-6.14, 8.07, 28.58], [-1.87, 0.07, 28.58], [-6.04, 6.31, 27.98], [-0.46, 1.12, 27.98], [-7.88, 0.4, 27.38], [0.96, 2.16, 27.38], [-0.58, 0.33, 26.29], [-5.51, 6.91, 26.29], [-0.17, 2.7, 25.2], [-9.0, 0.94, 25.2], [-0.04, 0.95, 24.58], [-5.63, 6.09, 24.56], [-6.77, 7.45, 24.1], [-1.81, 0.99, 24.08], [-7.82, 1.26, 22.9], [0.39, 1.51, 22.82], [-5.53, 7.57, 21.91], [2.68, 7.95, 22.1], [-5.32, 5.89, 21.06], [0.1, 0.54, 21.2], [-0.83, 2.02, 20.42], [-9.08, 1.36, 20.53], [3.16, 7.72, 19.75], [-4.92, 7.02, 19.58], [-0.93, 3.08, 31.74], [-3.47, 3.35, 31.75], [-5.25, 3.36, 31.42], [-4.01, 0.31, 31.42], [-5.1, 1.64, 30.82], [-2.59, 1.29, 30.82], [-2.2, 3.65, 29.65], [-4.72, 3.97, 29.65], [-3.71, 1.85, 28.58], [-6.24, 2.14, 28.58], [-3.61, 0.09, 27.98], [-4.83, 3.19, 27.98], [-1.57, 2.47, 27.38], [-3.41, 4.24, 27.38], [-4.95, 2.4, 26.29], [-3.08, 0.69, 26.29], [-4.54, 4.77, 25.2], [-2.69, 3.01, 25.2], [-4.42, 3.03, 24.57], [0.67, 8.19, 24.61], [-4.32, 1.26, 24.04], [-6.19, 3.08, 24.06], [-1.3, 3.28, 22.81], [-3.84, 3.62, 22.87], [-2.86, 1.48, 21.83], [-5.49, 1.97, 22.05], [1.06, 7.98, 21.22], [-4.0, 2.74, 21.15], [-4.91, 4.13, 20.41], [-2.49, 3.95, 20.65], [-3.48, 2.31, 19.34], [0.68, 7.63, 19.35]], "largest_force_eV_per_A": 0.02}, "notes_on_the_results": {"warnings": ["The joined cell has rearranged, moving an atom of Ni in Ni₃C by 1.3 Å, and another search could end elsewhere."]}, "run_times": ["structure search with the learned potential PET-MAD and D3 (188 atoms): 321 s on 16 vCPUs (Intel Xeon).", "r²SCAN+rVV10 relaxation of a slab in our DFT code, 5 runs (60 to 188 atoms): 80 to 2,164 s each on 16 vCPUs (AMD EPYC, Intel Xeon).", "r²SCAN+rVV10 single point of a slab in our DFT code, 2 runs (188 atoms): 612 to 688 s each on 60 vCPUs (Intel Xeon).", "r²SCAN+rVV10 single point of a slab in our DFT code, 3 runs (60 to 128 atoms): 93 to 242 s each on 16 vCPUs (AMD EPYC, Intel Xeon)."]}